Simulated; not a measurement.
{"formula": "Na2SrPaF8", "space_group": "I-4m2", "property": "orbital make-up of the electronic states", "method": {"name": "r²SCAN, with Löwdin's projections of the states", "program": "our DFT code", "known_error": "In our tests on 61 crystals, our DFT code and VASP agreed within 0.05 eV on a centre and 1 point on a share nine times in ten, but another choice of orbitals often changes a share by 10 to 60% of itself, and typically moves a centre by 0.1 eV, or by 0.3 for an early metal's d and 0.7 for a metal's p."}, "notes": ["Our DFT code projects the states on free atoms' orbitals, made orthogonal by Löwdin's method, and our own script averages over energy, so counts and shares are approximate.", "A shell's centre is the mean energy of the middle 80% of its filled states, over all its element's atoms, and its marks are the means around their 10% and 90% points. Its count includes its share of the bonds, so a formally empty shell has one too.", "What a shell has below the lowest energy that is counted, as in the 2s bands of N, O and F, is left out, so its count can be short.", "Energies are from the valence-band top, and states are counted down to −12 eV. A shell may have gaps between its marks, so its centre is a mean and needn't be a level. Weight in a distant band can pull a mark far out, and the centre too.", "In reality the 5f states of Pa are much changed by spin–orbit coupling and by correlation, which are left out, so their figures are only a rough guide.", "The shares of the highest filled and the lowest empty state are means over any states that are degenerate with them. Those within 0.3 eV can differ, since a flatter band nearby can outweigh that state.", "The rest of the states lies in shells that aren't named, such as most elements' outer s, or in no orbital, as between the atoms. Most metals' empty p shells aren't projected on, so their neighbours' counts and shares take in part of that weight.", "The empty d shell of Sr is projected on for the shares, and not for the counts.", "The d shells of Sr and Pa are wide enough to take in part of the neighbours' states, so their weight in the filled states can be too high.", "The remaining notes are on the crystal's structure and ground state.", "Few compounds of Pa have been made, so a missing competing phase is likelier than usual.", "A partly filled 5f shell has several states in r²SCAN, and a calculation can end in one that is up to 0.1 eV per atom above the lowest, with another gap and another ranking of the magnetic orders.", "r²SCAN puts the filled 5f levels of protactinium too high and the empty ones too low, so the real gap may be much wider than r²SCAN's, as it was by 1.5 to 2 eV in our tests of three dioxides.", "With spin–orbit coupling a gap in r²SCAN is usually too narrow, so it needn't be nearer the real one than the gap without.", "r²SCAN can choose the wrong magnetic order, or give one to a crystal that really has none."], "caution": "The crystal's structure or ground state is in some doubt; see the notes after the results.", "values": {"filled_shells": {"Pa 6d": {"electrons_per_atom": 1.1, "centre_eV": -7.57, "lower_mark_eV": -7.8, "upper_mark_eV": -7.1}, "Pa 5f": {"electrons_per_atom": 1.6, "centre_eV": -2.62, "lower_mark_eV": -7.1, "upper_mark_eV": 0.0}, "F 2p": {"electrons_per_atom": 5.6, "centre_eV": -6.53, "lower_mark_eV": -7.6, "upper_mark_eV": -5.7}}, "shares_within_0.3_eV_of_the_valence_band_top_percent": {"Pa 5f": 94, "F 2p": 5, "the rest": 1}, "shares_within_0.3_eV_of_the_conduction_band_bottom_percent": {"Pa 5f": 94, "F 2p": 4, "the rest": 1}, "shares_of_the_highest_filled_state_percent": {"Pa 5f": 94, "F 2p": 5, "the rest": 1}, "shares_of_the_lowest_empty_state_percent": {"Pa 5f": 91, "F 2p": 5, "Sr 4d": 2, "the rest": 2}, "other_spins_edge_below_the_valence_band_top_eV": 5.36, "other_spins_edge_above_the_conduction_band_bottom_eV": 0.65, "top_and_bottom_have_opposite_spins": false}, "structure": {"cell": {"a": 5.583, "c": 11.237}, "sites": [["Na", "2a", 0, 0, 0], ["Na", "2c", 0, 0.5, 0.25], ["Sr", "2b", 0, 0, 0.5], ["Pa", "2d", 0, 0.5, 0.75], ["F", "16j", 0.2379, 0.2599, 0.8689]], "relaxed_in": "r²SCAN", "starting_structure": "a calculated one from the Alexandria database"}, "ground_state": {"method": "r²SCAN", "program": "our DFT code", "energy_above_hull_meV_per_atom": 19, "magnetic_order": "ferromagnetic", "kind_of_order_is_decided_in_this_method": false}, "notes_on_the_results": {"notes": ["The remaining notes are on the crystal's structure and ground state.", "The ground state's moments on protactinium are the spins alone, without the orbital moments that spin–orbit coupling brings. The real moments on protactinium, and their order, may be quite different, or they may vanish.", "The magnetic order is undecided, since the lowest states are too close to rank with confidence."]}, "run_times": {"this_property": ["Our DFT code, r²SCAN single point with density of states, 2 runs (12 atoms, 6×6×6 k-mesh, 11×11×11 k-mesh for the density of states, spin-polarised): 40 to 52 s each on 16 vCPUs (Intel Xeon).", "Of these, the runs added for the analysis of the shells (methods run: r²SCAN) used 11 vCPU-minutes.", "Of these, the runs added for the analysis of the band edges (methods run: r²SCAN) used 14 vCPU-minutes.", "A calculation may also rest on runs that weren't added for it."]}}